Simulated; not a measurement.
{"formula": "V2MnFe", "space_group": "P4/mmm", "property": "plasma frequency and Fermi velocity", "method": {"name": "r²SCAN", "program": "The DFT code and BoltzTraP2 26.3.1", "known_error": "In our tests on 28 metals, its plasma frequencies missed the measured ones by 13% in the median and were mostly too high, most of all in the magnets Fe and FeSn, at 1.7 and 2.6 times the measured."}, "notes": ["BoltzTraP2 interpolated the bands from 354 irreducible k-points. The sums over the Fermi surface are at 300 K, without spin–orbit coupling. The plasma frequency is Drude's, unscreened. All electrons are taken to have one mean free path λ, which isn't calculated. Correlations that make electrons heavier are left out.", "These are the figures of the magnetic order that is given, and can change much with that order.", "The remaining notes are on the crystal's structure and ground state.", "r²SCAN puts the magnetic metals Cr, Fe and Co too low in energy beside many of their compounds, so one that has been made can seem unstable, most of all where that element is among its competing phases.", "r²SCAN can give a metal moments that are too large, or that the real one lacks, and can choose the wrong order.", "r²SCAN's large moments on V made several metals' volumes over 5% too large in our tests."], "values": {"plasma_frequency_eV": 4.78, "rms_fermi_velocity_1e5_m_per_s": 5.5, "resistivity_times_mean_free_path_1e-16_ohm_m2": 12.6, "lowest_plasma_frequency_eV": 4.75, "highest_plasma_frequency_eV": 4.8, "resistivity_times_mean_free_path_along_best_axis_1e-16_ohm_m2": 12.4, "resistivity_times_mean_free_path_along_worst_axis_1e-16_ohm_m2": 13.1, "spin_polarisation_of_current_percent": 87}, "structure": {"cell": {"a": 2.98, "c": 5.973}, "sites": [["V", "2g", 0, 0, 0.2538], ["Mn", "1c", 0.5, 0.5, 0], ["Fe", "1d", 0.5, 0.5, 0.5]], "relaxed_in": "r²SCAN", "starting_structure": "a calculated one from the Alexandria database"}, "ground_state": {"method": "r²SCAN", "program": "dft", "energy_above_hull_meV_per_atom": 15, "magnetic_order": "ferrimagnetic"}, "notes_on_the_results": {"notes": ["The plasma frequency is 4.80 eV in the ab plane and 4.75 along c, with a root mean square of 4.78.", "The resistivity times λ is 12.4 × 10⁻¹⁶ Ω m² in the ab plane and 13.1 along c, with a harmonic mean of 12.6.", "The mean plasma frequency is 4.63 eV for the majority spin and 1.22 eV for the minority spin, which add in squares. In these sums the two spins have 0.29 and 0.09 states per eV and atom, with root-mean-square velocities of 6.10 and 2.88 × 10⁵ m/s. With one relaxation time, the current's spin polarisation is 87%, in favour of the majority spin."]}, "run_times": {"this_property": ["r²SCAN single point with band energies (4 atoms, 3,872 k-points, bands at 135 k-points, spin-polarised): 27 s on 4 vCPUs (AMD EPYC).", "r²SCAN single point with band energies, 2 runs (4 atoms, 3,872 k-points, spin-polarised): 12 s (bands at 354 k-points) and 16 s (bands at 320 k-points) on 16 vCPUs (AMD EPYC).", "BoltzTraP2, band interpolation and Boltzmann transport, 2 runs (4 atoms, 10 bands): 12 s (135 irreducible k-points) and 16 s (354 irreducible k-points) on 4 vCPUs (AMD EPYC).", "Together these used 11 vCPU-minutes."]}}